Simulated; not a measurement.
{"formula": "RbNaTcCl6", "space_group": "P-31c", "property": "effective masses", "method": {"name": "r²SCAN+rVV10 without spin–orbit coupling or phonons, as the bare bands' conductivity masses, averaged over each edge's carriers at 300 K", "program": "The DFT code and BoltzTraP2 26.3.1"}, "notes": ["A carrier's mass is the harmonic mean over directions.", "The distance to the next band is the least at one k-point, among the states within 0.1 eV of the edge.", "The masses are averaged over magnetic domains.", "The moments are held in their order, which a real crystal may have lost at 300 K. Another order, even of nearly the same energy, can halve or double a heavy mass.", "The remaining notes are on the crystal's structure and ground state.", "Without a U, the gap in r²SCAN+rVV10 of a compound with moments on an open d shell can be several times too narrow.", "r²SCAN+rVV10 can choose the wrong magnetic order, or give one to a crystal that really has none."], "caution": "Some of these results are doubtful; see the notes after them.", "values": {"electron_mass_mₑ": 19, "electron_masses_by_direction_mₑ": {"in the ab plane": 15, "along c": 37}, "electron_density_of_states_mass_mₑ": 14, "effective_density_of_conduction_states_at_300_K_per_cm3": 1.3e+21, "distance_to_the_next_conduction_band_of_its_spin_eV": 0.0, "hole_mass_mₑ": 6.3, "hole_masses_by_direction_mₑ": {"in the ab plane": 5.7, "along c": 7.8}, "hole_density_of_states_mass_mₑ": 5.8, "effective_density_of_valence_states_at_300_K_per_cm3": 3.5e+20, "distance_to_the_next_valence_band_of_its_spin_eV": 0.0}, "structure": {"cell": {"a": 6.774, "c": 13.61}, "sites": [["Rb", "2b", 0, 0, 0], ["Na", "2c", "1/3", "2/3", 0.25], ["Tc", "2d", "2/3", "1/3", 0.25], ["Cl", "12i", 0.0433, 0.3897, 0.6488]], "relaxed_in": "r²SCAN+rVV10", "starting_structure": "a calculated one from the Alexandria database"}, "ground_state": {"method": "r²SCAN+rVV10", "program": "dft", "energy_above_hull_meV_per_atom": 65, "magnetic_order": "antiferromagnetic"}, "notes_on_the_results": {"notes": ["The magnetic cell is twice as large as the crystal's primitive cell. That folds the bands, so the next band can be the same one, brought from another wavevector."], "on_the_method": {"known_error": "We have no test on magnets or on bands as narrow as its electrons' and holes', whose masses depend strongly on the functional, and whose real carriers often hop as small polarons."}}, "run_times": {"this_property": ["r²SCAN+rVV10 single point with band energies, 8 runs (36 atoms, 54 k-points, spin-polarised): from 45 s (bands at 1 k-point) to 4.0 min (bands at 160 k-points) on 16 vCPUs (Intel Xeon), summing to 23 min.", "BoltzTraP2, band interpolation and Boltzmann transport (36 atoms, 24 bands, 134 irreducible k-points): 5 s on 4 vCPUs (AMD EPYC).", "Together these used 6.2 vCPU-hours."]}}